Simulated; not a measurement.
{"material": "amorphous SiO₂/largely crystalline HfO₂ with an oxide layer of 75% Ba and 25% Yb", "family": "dipole layers between amorphous silica and largely crystalline hafnia", "design": {"dopant": "Yb", "codopant": "Ba", "share": 75}, "added_cations_1e14_per_cm2": {"Ba": 5.44, "Yb": 1.81}, "method": "Learned potentials made this structure. NEP89 quenched the two films, and PET-MAD relaxed them, and then, with every mass set to 25 u, melted the middle of the stack at 5000 K, held it at 3200 K for 4.5 ps, cooled it to 1400 K in 9 ps and then to 100 K, and relaxed it. r²SCAN in VASP at 420 eV (PAW, Γ point, dipole correction) then relaxed it for up to 12 steps, towards 0.12 eV/Å. Atoms tagged 0 stayed where the potentials put them, and those tagged 2 moved as one body. A threshold shift is the vacuum step of a blank, which is the same stack with a layer of HfO₂, less this stack's. The learned potential is poor for open 4f shells, so it melted Lu in place of Yb, and only the DFT relaxation tells the two apart. There Yb is trivalent, with its 4f electrons held in the core, so their levels are left out of the gap. Our DFT code has no PAW file of Eu, Gd or Yb with 4f in the core, so VASP calculated these cells. The undoped ones are our DFT code's.", "check_against_measurements": "This method missed its check: for six elements, differences between mean shifts were 0.32 V off, where 0.25 was allowed and predicting no change gives 0.44. That supports a large change's direction, and not its size. The other quantities are unchecked. No measured shift was compared for Ba. No measured shift was compared for Yb.", "limits": "There is no silicon channel, gate metal or fixed charge, and the layer was put at the interface by hand. The potentials have no explicit long-range electrostatics. PET-MAD's energies favour large dipoles more than r²SCAN's do, so it probably exaggerates differences between layers. The slab's free faces can set its gap. The melt's height is fixed by an assumed volume for each oxide, which the added thickness mostly repeats.", "note": "This is one small glass. Its step scatters from glass to glass by 0.6 to 1.2 V, depending on the layer, so only the mean of many is a prediction. A state's shares are of its weight inside VASP's PAW spheres, and another division would give other shares.", "zero_of_the_shifts": "The blank only adds HfO₂ to HfO₂, which should shift nothing, yet its vacuum step lies 0.26 ± 0.05 V from that of the stack with no layer, for an unknown cause. So the zero of these shifts is unsure by about that much, and those from the blank were mostly more negative than the measured ones.", "threshold_shift_of_all_cells_V": {"mean": -1.179, "standard_error": 0.086, "cells": 127, "mean_from_the_stack_with_no_layer": -0.911}, "r2SCAN": {"vacuum_step_hafnia_less_silica_eV": -0.054, "slab_gap_eV": 3.946, "highest_filled_state_shares": {"O": 0.87, "Si": 0.0, "Hf": 0.06, "Ba": 0.02, "Yb": 0.05}, "lowest_empty_state_shares": {"O": 0.41, "Si": 0.18, "Hf": 0.32, "Ba": 0.08, "Yb": 0.02}, "threshold_shift_V": -0.742, "largest_force_left_eV_per_angstrom": 0.193, "dopants": {"Ba": {"effective_coordination_number": 5.63, "oxygen_bond_angstrom": 2.723, "share_of_its_oxygens_on_Si": 0.52, "share_of_its_oxygens_on_Hf": 0.56}, "Yb": {"effective_coordination_number": 6.77, "oxygen_bond_angstrom": 2.277, "share_of_its_oxygens_on_Si": 0.07, "share_of_its_oxygens_on_Hf": 0.93}}, "Si_O_Si_bridges": 44, "oxygens_on_one_Si": 8, "O_O_bonds": 0}, "structure_from_the_learned_potentials": {"cell_angstrom": [10.5, 10.5, 29.0], "elements": "O Si O O Si O O O Si O O O Si Si O O Si O O Si Si Si O O O O O O O Si Si O O Si O Si Si O Si O O O O O O O Si O O Si O Si O Si O Si O O O Si O O O Si O O Si Si O O O O O O Hf O O Hf O Hf O Hf O O Hf O O O O O O Hf O O Hf Hf O O Hf O Hf O O O O O O Hf Hf Hf O Hf O Hf Hf O Hf O O O O Hf O O O Hf Hf O O Hf O O O Hf O O Hf O O O Hf O O O Ba O O Ba O O O O O Ba Ba Yb Ba Ba O Yb O", "tags": "11101001111001111000000001101101110011010000100011111010011010010000101122212222121121212211212111112211211111222112112211221221122212111222122111111111111111111", "positions_angstrom": [[0.308, 5.291, 13.015], [8.799, 10.039, 11.877], [5.933, 6.102, 9.021], [5.727, 4.44, 7.164], [4.763, 8.392, 11.467], [9.86, 3.636, 5.764], [4.069, 10.345, 7.503], [7.892, 7.489, 10.257], [0.809, 1.388, 11.669], [6.926, 3.918, 9.598], [3.97, 7.418, 12.47], [3.89, 1.062, 5.16], [5.192, 7.603, 5.948], [6.791, 1.749, 12.585], [1.172, 5.096, 10.356], [3.212, 5.833, 9.092], [1.596, 6.326, 9.276], [2.062, 2.992, 5.513], [9.553, 6.292, 5.922], [6.739, 4.906, 8.322], [4.602, 10.347, 5.958], [10.162, 10.208, 6.39], [0.714, 2.523, 7.7], [4.682, 3.587, 5.076], [3.867, 2.398, 7.419], [8.76, 8.513, 12.56], [6.282, 8.444, 11.967], [0.279, 1.008, 5.593], [8.978, 2.352, 9.197], [8.468, 8.618, 9.234], [3.622, 2.554, 5.799], [1.415, 7.68, 10.053], [6.495, 2.267, 14.036], [7.587, 7.471, 11.867], [6.201, 0.14, 6.125], [4.479, 6.776, 8.792], [0.228, 4.672, 14.621], [0.655, 1.252, 10.057], [4.22, 1.172, 8.445], [5.563, 0.888, 9.382], [7.399, 4.626, 5.188], [4.439, 8.884, 5.25], [8.222, 4.952, 7.635], [5.248, 6.187, 5.154], [3.326, 1.374, 9.822], [1.017, 6.368, 7.63], [5.783, 4.693, 5.572], [9.318, 7.638, 8.258], [0.438, 5.78, 15.839], [0.229, 4.506, 11.552], [5.262, 1.812, 11.841], [4.586, 0.831, 10.737], [10.081, 0.418, 12.319], [8.778, 4.847, 6.089], [7.464, 0.267, 12.461], [7.301, 9.563, 6.628], [8.658, 9.953, 5.849], [0.584, 2.976, 11.968], [4.265, 9.937, 11.47], [10.303, 7.266, 7.014], [7.732, 2.656, 11.639], [10.142, 0.188, 7.944], [4.367, 7.405, 7.319], [8.289, 3.332, 10.292], [7.586, 9.566, 8.23], [0.325, 8.695, 6.36], [10.347, 1.604, 8.712], [0.586, 2.57, 6.085], [9.268, 4.496, 10.82], [6.732, 8.081, 6.225], [8.974, 9.773, 10.29], [4.568, 7.914, 9.936], [8.725, 9.458, 21.909], [5.226, 6.735, 22.109], [1.726, 8.209, 23.494], [7.036, 0.187, 20.308], [3.467, 1.813, 23.918], [10.472, 0.373, 22.388], [5.219, 4.206, 21.912], [10.472, 5.622, 22.395], [8.814, 2.583, 18.496], [5.228, 8.208, 23.499], [1.97, 8.054, 17.816], [1.556, 3.083, 17.998], [6.973, 0.371, 22.396], [8.472, 5.378, 18.148], [6.971, 1.811, 23.923], [5.289, 8.074, 18.163], [10.476, 9.504, 23.862], [1.723, 6.734, 22.106], [7.051, 8.217, 20.029], [8.569, 4.13, 19.691], [1.722, 1.485, 22.102], [5.289, 5.494, 18.335], [8.72, 2.958, 23.499], [3.594, 6.847, 18.44], [8.467, 10.454, 18.031], [2.869, 0.616, 16.018], [7.173, 1.298, 18.73], [1.583, 3.726, 14.887], [1.72, 2.957, 23.496], [6.979, 9.504, 23.872], [3.536, 6.182, 16.401], [0.015, 8.016, 19.605], [3.475, 7.065, 23.918], [6.695, 2.973, 19.769], [3.48, 0.158, 20.212], [5.138, 4.195, 19.852], [1.665, 9.358, 19.706], [4.304, 6.921, 14.648], [10.472, 1.81, 23.919], [3.473, 5.622, 22.393], [8.724, 6.735, 22.108], [5.146, 9.447, 19.752], [1.862, 4.13, 19.734], [8.722, 1.488, 22.106], [2.48, 4.447, 16.55], [9.426, 3.791, 14.86], [3.478, 9.507, 23.87], [10.477, 7.062, 23.923], [3.591, 2.966, 19.67], [8.879, 9.238, 19.664], [5.231, 9.455, 21.913], [5.223, 1.484, 22.109], [6.989, 5.474, 20.286], [8.726, 8.208, 23.496], [6.972, 5.62, 22.397], [10.45, 4.912, 20.089], [3.447, 5.484, 20.249], [3.472, 0.371, 22.392], [6.963, 4.253, 23.873], [1.729, 9.456, 21.909], [0.09, 9.642, 15.634], [5.22, 2.959, 23.498], [10.435, 10.495, 20.303], [1.648, 0.076, 18.152], [6.938, 6.817, 18.64], [8.714, 4.207, 21.915], [6.977, 7.061, 23.924], [1.72, 4.206, 21.912], [1.906, 9.402, 16.243], [10.465, 4.253, 23.869], [3.468, 4.256, 23.87], [1.901, 5.536, 18.291], [10.331, 1.701, 16.611], [3.928, 3.174, 16.675], [2.109, 0.831, 12.364], [3.647, 2.076, 14.186], [3.466, 8.194, 19.943], [6.11, 7.3, 15.214], [5.372, 0.502, 18.255], [4.483, 5.056, 13.97], [7.297, 6.057, 12.496], [4.992, 4.925, 11.604], [7.055, 4.7, 14.982], [3.323, 1.479, 18.004], [1.455, 8.592, 12.469], [7.984, 9.076, 15.632], [8.535, 7.857, 17.853], [10.393, 6.598, 17.926], [2.836, 8.374, 14.796]]}, "structure_after_r2SCAN": {"cell_angstrom": [10.5, 10.5, 29.0], "elements": "O Si O O Si O O O Si O O O Si Si O O Si O O Si Si Si O O O O O O O Si Si O O Si O Si Si O Si O O O O O O O Si O O Si O Si O Si O Si O O O Si O O O Si O O Si Si O O O O O O Hf O O Hf O Hf O Hf O O Hf O O O O O O Hf O O Hf Hf O O Hf O Hf O O O O O O Hf Hf Hf O Hf O Hf Hf O Hf O O O O Hf O O O Hf Hf O O Hf O O O Hf O O Hf O O O Hf O O O Ba O O Ba O O O O O Ba Ba Yb Ba Ba O Yb O", "tags": "11101001111001111000000001101101110011010000100011111010011010010000101122212222121121212211212111112211211111222112112211221221122212111222122111111111111111111", "positions_angstrom": [[0.066, 5.474, 12.687], [8.813, 10.107, 11.81], [5.949, 6.113, 9.01], [5.727, 4.44, 7.164], [4.731, 8.408, 11.475], [9.86, 3.636, 5.764], [4.069, 10.345, 7.503], [7.851, 7.538, 10.253], [0.778, 1.498, 11.612], [6.831, 3.826, 9.522], [3.912, 7.444, 12.46], [3.89, 1.062, 5.16], [5.192, 7.603, 5.948], [6.76, 1.758, 12.581], [1.068, 5.104, 10.149], [3.224, 5.822, 9.075], [1.617, 6.345, 9.216], [2.062, 2.992, 5.513], [9.553, 6.292, 5.922], [6.739, 4.906, 8.322], [4.602, 10.347, 5.958], [10.162, 10.208, 6.39], [0.714, 2.523, 7.7], [4.682, 3.587, 5.076], [3.867, 2.398, 7.419], [8.753, 8.592, 12.503], [6.243, 8.452, 12.023], [0.279, 1.008, 5.593], [8.942, 2.279, 9.207], [8.477, 8.629, 9.222], [3.622, 2.554, 5.799], [1.48, 7.71, 9.98], [6.494, 2.122, 14.087], [7.594, 7.533, 11.867], [6.201, 0.14, 6.125], [4.479, 6.776, 8.792], [-0.154, 4.741, 14.198], [0.688, 1.235, 10.015], [4.22, 1.172, 8.445], [5.558, 0.897, 9.395], [7.399, 4.626, 5.188], [4.439, 8.884, 5.25], [8.222, 4.952, 7.635], [5.248, 6.187, 5.154], [3.311, 1.38, 9.805], [1.017, 6.368, 7.63], [5.783, 4.693, 5.572], [9.318, 7.638, 8.258], [-0.19, 5.784, 15.469], [0.081, 4.587, 11.314], [5.23, 1.844, 11.849], [4.559, 0.858, 10.744], [10.035, 0.554, 12.244], [8.778, 4.847, 6.089], [7.431, 0.291, 12.331], [7.301, 9.563, 6.628], [8.658, 9.953, 5.849], [0.465, 3.082, 11.773], [4.243, 9.953, 11.456], [10.303, 7.266, 7.014], [7.653, 2.723, 11.638], [10.142, 0.188, 7.944], [4.367, 7.405, 7.319], [8.198, 3.29, 10.235], [7.586, 9.566, 8.23], [0.325, 8.695, 6.36], [10.347, 1.604, 8.712], [0.586, 2.57, 6.085], [9.123, 4.548, 10.594], [6.732, 8.081, 6.225], [9.043, 9.778, 10.244], [4.591, 7.907, 9.945], [7.966, 9.727, 21.301], [4.467, 7.004, 21.5], [0.968, 8.478, 22.886], [6.335, 0.455, 19.7], [2.709, 2.083, 23.31], [9.714, 0.642, 21.78], [4.46, 4.475, 21.303], [9.714, 5.891, 21.786], [7.937, 2.941, 17.691], [4.469, 8.478, 22.89], [1.188, 8.196, 17.36], [0.859, 3.226, 17.527], [6.215, 0.64, 21.787], [7.684, 5.647, 17.5], [6.213, 2.08, 23.315], [4.371, 8.378, 17.572], [9.717, 9.774, 23.253], [0.965, 7.004, 21.498], [6.24, 8.504, 19.268], [7.748, 4.408, 19.05], [0.964, 1.754, 21.494], [4.521, 5.792, 17.829], [7.961, 3.227, 22.891], [2.827, 7.078, 18.022], [7.775, 10.709, 17.439], [2.289, 0.869, 15.641], [6.438, 1.535, 18.094], [1.274, 3.907, 14.448], [0.961, 3.226, 22.887], [6.22, 9.774, 23.263], [2.846, 6.318, 15.96], [-0.716, 8.234, 19.194], [2.717, 7.334, 23.31], [5.949, 3.195, 19.172], [2.74, 0.426, 19.624], [4.409, 4.429, 19.269], [0.892, 9.536, 19.195], [4.1, 7.018, 14.628], [9.714, 2.079, 23.311], [2.715, 5.891, 21.785], [7.966, 7.004, 21.499], [4.413, 9.684, 19.162], [1.118, 4.323, 19.232], [7.964, 1.757, 21.497], [1.89, 4.568, 16.2], [9.132, 3.716, 14.253], [2.719, 9.776, 23.261], [9.718, 7.332, 23.314], [2.828, 3.216, 19.27], [8.127, 9.47, 19.091], [4.472, 9.725, 21.305], [4.465, 1.753, 21.501], [6.246, 5.734, 19.651], [7.968, 8.478, 22.887], [6.214, 5.89, 21.788], [9.661, 5.169, 19.408], [2.71, 5.715, 19.708], [2.714, 0.64, 21.784], [6.205, 4.522, 23.264], [0.971, 9.725, 21.3], [-0.256, 9.69, 14.998], [4.461, 3.228, 22.889], [9.681, 10.764, 19.694], [0.936, 0.215, 17.612], [6.153, 7.127, 17.803], [7.956, 4.477, 21.306], [6.219, 7.33, 23.315], [0.962, 4.475, 21.304], [1.458, 9.589, 15.841], [9.707, 4.522, 23.26], [2.71, 4.525, 23.261], [1.212, 5.709, 17.814], [9.73, 1.784, 16.117], [3.404, 3.402, 16.516], [2.091, 0.99, 12.313], [3.529, 2.259, 14.111], [2.712, 8.442, 19.481], [5.834, 7.267, 15.595], [4.648, 0.729, 17.694], [4.503, 5.189, 13.939], [7.342, 6.149, 12.566], [5.096, 4.991, 11.634], [6.961, 4.702, 15.041], [2.596, 1.655, 17.691], [1.407, 8.704, 12.335], [7.648, 9.264, 15.174], [7.974, 8.125, 17.385], [9.738, 6.768, 17.563], [2.735, 8.594, 14.615]]}, "run_times": ["melt and quench of 2 cells with the learned potential PET-MAD, 64 runs (161 atoms): 2,278 to 5,481 s each on 4 vCPUs (AMD EPYC, Intel Xeon).", "r²SCAN relaxation in VASP, 127 runs (161 atoms): 1,347 to 9,140 s each on 16 vCPUs (AMD EPYC, Intel Xeon).", "HSE06 single point in VASP, 4 runs (161 atoms): 1,898 to 2,344 s each on 16 vCPUs (AMD EPYC)."]}